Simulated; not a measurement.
{"formula": "In5I5Br", "space_group": "C2/m", "property": "electric field gradients and quadrupole couplings", "method": {"name": "r²SCAN+rVV10", "program": "dft", "known_error": "In our tests on 74 crystals, 83 quadrupole couplings of various elements lay typically 10% from the measured ones, and within 25% four times in five, though small ones can be far off."}, "notes": ["The gradients are for atoms at rest. Vzz is the tensor's principal value of largest size. A coupling is the size of eQVzz/h, for the isotope's tabulated quadrupole moment Q (Stone, IAEA, INDC(NDS)-0833, 2021). A site's number counts its element's sites in the structure's order.", "Spin–orbit coupling is left out, which can move the gradients at and beside In and I. In our tests it moved some heavy elements' by next to nothing, and Bi's in Bi₂Se₃ by over half."], "caution": "Some of these results are doubtful; see the notes after them.", "values": {"sites": {"In1": {"Vzz_1e21_V_per_m2": 3.13, "asymmetry": 0.54, "isotope": "115In", "quadrupole_coupling_size_MHz": 58.5, "highest_NQR_line_MHz": 9.51}, "In2": {"Vzz_1e21_V_per_m2": 3.17, "asymmetry": 0.08, "isotope": "115In", "quadrupole_coupling_size_MHz": 59.1, "highest_NQR_line_MHz": 9.85}, "In3": {"Vzz_1e21_V_per_m2": 3.43, "asymmetry": 0.49, "isotope": "115In", "quadrupole_coupling_size_MHz": 64.0, "highest_NQR_line_MHz": 10.5}, "I1": {"Vzz_1e21_V_per_m2": -34.4, "asymmetry": 0.18, "isotope": "127I", "quadrupole_coupling_size_MHz": 572, "highest_NQR_line_MHz": 171}, "I2": {"Vzz_1e21_V_per_m2": -17.2, "asymmetry": 0.73, "isotope": "127I", "quadrupole_coupling_size_MHz": 286, "highest_NQR_line_MHz": 79.1}, "I3": {"Vzz_1e21_V_per_m2": -14.3, "asymmetry": 0.6, "isotope": "127I", "quadrupole_coupling_size_MHz": 238, "highest_NQR_line_MHz": 67.4}, "Br": {"Vzz_1e21_V_per_m2": 1.38, "asymmetry": 0.73, "Vzz_axis": "along c", "isotope": "79Br", "quadrupole_coupling_size_MHz": 10.3, "highest_NQR_line_MHz": 5.57}}}, "structure": {"cell": {"a": 14.831, "b": 6.526, "c": 9.364, "beta": 108.29}, "sites": [["In", "2a", 0, 0, 0], ["In", "4i", 0.3415, 0, 0.6695], ["In", "4i", 0.3425, 0, 0.1739], ["I", "2d", 0, 0.5, 0.5], ["I", "4i", 0.1689, 0, 0.8299], ["I", "4i", 0.1714, 0, 0.34], ["Br", "2b", 0, 0.5, 0]], "relaxed_in": "r²SCAN+rVV10", "starting_structure": "a calculated one from the Alexandria database"}, "ground_state": {"method": "r²SCAN+rVV10", "program": "dft", "energy_above_hull_meV_per_atom": 90, "magnetic_order": "none"}, "notes_on_the_results": {"notes": ["At Br, a coarser mesh of k-points changes the gradient by 9%.", "By Löwdin's projections, Br's p orbital along the axis of Vzz holds 1.76 electrons, and the two across it 1.77 each on average. These counts move charge from anions to cations, so they compare only between sites with like neighbours, and to about 0.03 electron. In our tests an imbalance of under 0.2 electron followed the gradient poorly.", "At In1, In2, In3, I1, I2 and I3, a coarser mesh of k-points may change the gradient by up to a quarter, or by 0.04 × 10²¹ V/m² where it is small.", "The remaining notes are on the crystal's structure and ground state.", "The ground state's Fermi level lies about 0.7 eV below a gap of about 0.8 eV, with 1 hole between them for every 11 atoms."]}, "run_times": {"this_property": ["r²SCAN+rVV10 single point with electric field gradients, 2 runs (11 atoms): 27 s (240 k-points) and 40 s (480 k-points) on 16 vCPUs (Intel Xeon).", "r²SCAN+rVV10 single point (11 atoms, 240 k-points): 33 s on 16 vCPUs (Intel Xeon).", "Together these used 27 vCPU-minutes."]}}